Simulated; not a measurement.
{"formula": "AgCuGa2Te2Se2", "space_group": "C2", "property": "point defect", "of": {"defect": "Se vacancy"}, "method": {"name": "r²SCAN+rVV10 supercell at one k-point, searched from several starting structures in PBEsol, corrected for its size, and set against HSE06's band edges", "program": "VASP 6.6.1, with our DFT code for the band edges and the permittivity, and pydefect 0.10.1 for the correction", "known_error": "Seven anion vacancies' levels were 0.6 eV from measured ones on average; formation energies were 0.5 eV off for Schottky and Frenkel pairs, nearly all in halides, and a like calculation of neutral oxygen vacancies was 0.8 eV off."}, "notes": ["Charges from +2 to −2 were calculated, in a supercell of 48 atoms whose images lie 11.1 Å apart. There, at one mean-value k-point, away from Γ, VASP relaxed 14 defect structures with PBEsol, and then, with r²SCAN+rVV10, the best at each charge that the defect held. A relaxation stops, often at its first step in the second functional, once it is predicted to gain under 4 meV more in the first or 8 meV in the second, and that gain is counted. One that runs out of steps may have up to 50 meV left. The size correction (after Kumagai and Oba) uses a static permittivity of 12.0 to 12.6 by axis.", "The remaining notes are on the crystal's structure and ground state.", "r²SCAN+rVV10 puts Cu's and Ag's filled d levels too high, so such a compound's gap is typically 0.6 to 1.1 eV too narrow, and can close.", "With spin–orbit coupling a gap in r²SCAN+rVV10 is usually too narrow, so it needn't be nearer the real one than the gap without."], "caution": "Some of these results are doubtful; see the notes after them.", "values": {"host_band_gap_eV": 1.19, "stable_charges": [0, -1, -2], "transition_levels": [{"charges": "0/-1", "above_valence_band_eV": 1.07, "below_conduction_band_eV": 0.12}, {"charges": "-1/-2", "above_valence_band_eV": 1.07, "below_conduction_band_eV": 0.12}], "formation_energy_with_fermi_level_at_valence_band_top_eV": {"+2": 1.63, "0": 1.48, "-1": 2.55, "-2": 3.62}, "formation_energy_with_fermi_level_in_mid_gap_eV": 1.48, "growth_for_these_energies": {"favours_the_defect": "most", "chemical_potentials_from_elements_at_0_K_eV": {"Se": -0.82}, "in_equilibrium_with": ["the phases into which the crystal would decompose, in its place", "elemental Ag", "solid AgGaTe₂ from the Materials Project", "solid CuGaSe₂ from the Materials Project", "solid GaSe from the Materials Project", "solid CuGaTe₂ from the Materials Project"]}, "opposite_growth": {"chemical_potentials_from_elements_at_0_K_eV": {"Se": -0.43}, "in_equilibrium_with": ["the phases into which the crystal would decompose, in its place", "elemental Te", "solid AgGaTe₂ from the Materials Project", "solid Ag₂Te from the Materials Project", "solid Ga₂Se₃ from the Materials Project"], "adds_to_formation_energy_eV": 0.38}, "unpaired_electrons": {"0": 0, "-1": 1, "-2": 0}}, "structure": {"cell": {"a": 8.38, "b": 11.56, "c": 5.911, "beta": 134.21}, "sites": [["Ag", "2a", 0, 0, 0], ["Cu", "2b", 0, 0.7792, 0.5], ["Ga", "2a", 0, 0.5096, 0], ["Ga", "2b", 0, 0.2717, 0.5], ["Te", "4c", 0.2378, 0.6477, 0.9853], ["Se", "4c", 0.2315, 0.3855, 0.466]], "relaxed_in": "r²SCAN+rVV10", "starting_structure": "a calculated one from the Materials Project"}, "ground_state": {"method": "r²SCAN+rVV10", "program": "our DFT code", "energy_above_hull_meV_per_atom": 34, "magnetic_order": "none"}, "notes_on_the_results": {"notes": ["Aligned by the mean electrostatic potential, HSE06's valence-band top lies 0.37 eV below r²SCAN+rVV10's, and its conduction-band bottom 0.23 eV above r²SCAN+rVV10's, whose gap is 0.59 eV with the supercell's settings. These values leave out spin–orbit coupling, which narrows the ground state's gap by 0.12 eV. Unless it is said below, a deep level stays put while those edges move, so its depth changes by that edge's shift.", "No positive state was found to be stable in the gap (though the crossing (+2/0) lies only 0.08 eV inside the valence band).", "At a charge of 0, one Ag atom nearby moves 1.8 Å towards the site, and then has 2 Ga at 2.58 to 2.61 Å and 1 Cu at 3.05 Å. At a charge of −1, with one unpaired electron and 60% of the atoms' spin on two Ga, two Te and one Ag, one Ag atom nearby moves 1.6 Å towards the site, and then has 2 Ga at 2.59 Å and 1 Te at 3.07 Å. At a charge of −2, one Ag atom nearby moves 1.4 Å towards the site, and then has 2 Ga at 2.59 to 2.62 Å, 1 Cu at 2.86 Å and 2 Te at 3.11 Å.", "At a charge of +2 it or the atoms near it can rearrange, but the best such structure that was found misses being stable by 0.15 eV where it comes nearest: its 2 nearest Ga (at first 2.45 Å away) move about 0.75 Å outwards, its nearest Cu (at first 2.45 Å away) moves about 0.8 Å outwards, and its nearest Ag (at first 2.62 Å away) moves about 0.55 Å outwards.", "These energies put the crystal 34 meV per atom above its competing phases of other formulas, so it is taken as level with them, which narrows the chemical potentials' range or fixes them.", "That near the conduction-band bottom, and at so high a charge, (−1/−2) may not lie in the gap at all, given the error of the correction for the cell's size. Not every starting structure settled in the search for a distortion that traps an electron at a charge of +2, so a lower state at a charge of +1 may have been missed.", "These further numbers aren't settled. At a charge of +1 the search for a trapped electron found one that is bound by 0.39 eV, but its level reached the gap's other edge, where this method can't follow it. The distortion that traps the electron costs 0.44 eV, so that its light would peak at 0.36 eV.", "These numbers aren't settled, and are only for information. With the Fermi level at the valence-band top, the formation energy came out at 2.08 eV at a charge of +1.", "The level (0/−1) lies inside r²SCAN's own conduction band, and would leave the gap if it moved with that edge to HSE06's. The level (−1/−2) lies inside r²SCAN's own conduction band, and would leave the gap if it moved with that edge to HSE06's. The charge −1 is stable by only 0.01 eV, which is within this method's error, so it may not be stable at all. Only the nearest neighbours are listed, so longer bonds may be left out."]}, "run_times": {"this_property": ["Our DFT code, r²SCAN single point, 2 runs (8 atoms): 11 s (48 k-points) and 45 s (200 k-points) on 4 vCPUs (Intel Xeon).", "Our DFT code, r²SCAN single point with band energies, 3 runs (8 atoms): from 13 s (112 k-points, bands at 4 k-points) to 39 s (120 k-points, bands at 180 k-points) on 4 vCPUs, summing to 75 s.", "Our DFT code, HSE06 single point with band energies (8 atoms, 75 k-points, bands at 2 k-points): 1.9 min on 16 vCPUs (Intel Xeon 6975P-C).", "Our DFT code, r²SCAN DFPT Γ-point phonons, permittivity and Born charges with their ground state (8 atoms, 200 k-points, further k-points of its own for the field's response): 2.9 min on 16 vCPUs (AMD EPYC).", "pydefect, finite-size charge corrections, 22 runs: 1 to 3 s each on 4 vCPUs, summing to 51 s.", "Its runs, timed or not, include those on the perfect crystal, and any on an element, but not those behind its hull of competing phases."]}}